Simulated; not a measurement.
{"formula": "VWMo4", "space_group": "Cmmm", "property": "orbital make-up of the electronic states", "method": {"name": "r²SCAN, with Löwdin's projections of the states", "program": "our DFT code", "known_error": "In our tests on 61 crystals, our DFT code and VASP agreed within 0.05 eV on a centre and 1 point on a share nine times in ten, but another choice of orbitals often changes a share by 10 to 60% of itself, and typically moves a centre by 0.1 eV, or by 0.3 for an early metal's d and 0.7 for a metal's p."}, "notes": ["Our DFT code projects the states on free atoms' orbitals, made orthogonal by Löwdin's method, and our own script averages over energy, so counts and shares are approximate.", "A shell's centre is the mean energy of the middle 80% of its filled states, over all its element's atoms, and its marks are the means around their 10% and 90% points. Its count includes its share of the bonds, so a formally empty shell has one too.", "Energies are from the Fermi level, and states are counted down to −17 eV. A shell may have gaps between its marks, so its centre is a mean and needn't be a level. Weight in a distant band can pull a mark far out, and the centre too.", "Densities of states are of both spins, and are converged to about 5%, except beside narrow peaks and in dips. Those at the Fermi level are averaged over about 0.1 eV, so beside a steep edge they take in its tail.", "The rest of the states lies in shells that aren't named, such as most elements' outer s, or in no orbital, as between the atoms. Most metals' empty p shells aren't projected on, so their neighbours' counts and shares take in part of that weight.", "These states are calculated without spin–orbit coupling, which would split W 5d."], "structure": {"cell": {"a": 4.422, "b": 9.383, "c": 4.418}, "sites": [["V", "2a", 0, 0, 0], ["W", "2c", 0.5, 0, 0.5], ["Mo", "4i", 0, 0.3332, 0], ["Mo", "4j", 0, 0.1659, 0.5]], "relaxed_in": "r²SCAN", "starting_structure": "a calculated one from the Alexandria database"}, "values": {"filled_shells": {"V 3d": {"electrons_per_atom": 3.8, "centre_eV": -1.95, "lower_mark_eV": -4.0, "upper_mark_eV": -0.6}, "W 5d": {"electrons_per_atom": 4.8, "centre_eV": -2.96, "lower_mark_eV": -4.6, "upper_mark_eV": -1.1}, "Mo 4d": {"electrons_per_atom": 5.2, "centre_eV": -2.76, "lower_mark_eV": -4.6, "upper_mark_eV": -1.0}}, "states_at_the_fermi_level_per_eV_per_atom": 0.46, "mean_states_per_eV_per_atom_in_ranges_from_the_fermi_level": {"−1.5 to 0 eV": 0.86, "−0.3 to 0 eV": 0.47, "0 to 0.3 eV": 0.49, "0 to 1.5 eV": 0.81}, "shares_at_the_fermi_level_percent": {"Mo 4d": 50, "V 3d": 23, "W 5d": 11, "the rest": 16}, "states_at_the_fermi_level_per_eV_per_atom_of_its_element": {"V 3d": 0.64, "W 5d": 0.29, "Mo 4d": 0.35}}, "ground_state": {"method": "r²SCAN", "program": "our DFT code", "energy_above_hull_meV_per_atom": 0, "magnetic_order": "none"}, "notes_on_the_results": {"notes": ["Within 1.5 eV of the Fermi level the density of states, per eV and atom and averaged over about 0.1 eV, is highest (1.59) at the lower end of that range. Within 1.5 eV of the Fermi level it is lowest (0.43) at −0.45 eV."]}, "run_times": {"this_property": ["Our DFT code, r²SCAN single point with density of states (6 atoms, 648 k-points, 3,840-point k-mesh for the density of states): 18 s on 16 vCPUs (AMD EPYC)."]}}